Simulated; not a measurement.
{"formula": "C4H10CaN2O5", "space_group": "P-1", "property": "electronic permittivity and Born charges", "method": {"name": "HSE06 perturbation theory, with the ions held, on the structure from r²SCAN+rVV10", "program": "dft", "known_error": "In our tests of HSE06 on 19 crystals without moments, the electronic permittivity was typically 2% from the measured one, and at worst 35% too low, but no tested crystal was molecular or hydrogen-bonded."}, "notes": ["The indices and the reflectance, at normal incidence, hold well below the gap and above the vibrations, and the polarisability is by Clausius and Mossotti's relation. A single permittivity is a mean over directions, and the single index and the reflectance follow from the mean electronic permittivity. The principal indices are listed lowest first, and the birefringence is their spread.", "Tensors have x along a and y in the plane of a and b, and a Born tensor is that of the atom at its site's listed position, with a row for each direction of the field. An element's sites are numbered in the structure's order.", "The structure's stability wasn't tested in HSE06.", "The remaining notes are on the crystal's structure and ground state.", "The gap in r²SCAN+rVV10 is typically 20 to 30% too narrow, by our tests."], "structure": {"cell": {"a": 6.417, "b": 7.662, "c": 8.013, "alpha": 79.03, "beta": 80.83, "gamma": 72.04}, "sites": [["Ca", "2i", 0.1861, 0.1227, 0.0542], ["C", "2i", 0.015, 0.815, 0.3429], ["C", "2i", 0.2055, 0.8171, 0.4339], ["C", "2i", 0.3928, 0.7367, 0.8728], ["C", "2i", 0.4149, 0.3907, 0.225], ["O", "2i", -0.0034, 0.1083, 0.8104], ["O", "2i", 0.1173, 0.2693, 0.5716], ["O", "2i", 0.208, 0.7055, 0.8827], ["O", "2i", 0.2614, 0.3533, 0.8231], ["O", "2i", 0.4274, 0.8649, 0.9315], ["N", "2i", 0.1971, 0.3823, 0.2026], ["N", "2i", 0.3203, 0.951, 0.3446], ["H", "2i", 0.1195, 0.5019, 0.1305], ["H", "2i", 0.1084, 0.3767, 0.3199], ["H", "2i", 0.1426, 0.839, 0.5657], ["H", "2i", 0.2089, 0.343, 0.7166], ["H", "2i", 0.24, 0.4845, 0.8299], ["H", "2i", 0.3159, 0.6751, 0.4431], ["H", "2i", 0.3104, 0.0477, 0.4187], ["H", "2i", 0.4302, 0.5317, 0.1921], ["H", "2i", 0.4426, 0.3471, 0.3601], ["H", "2i", 0.4817, 0.8878, 0.3123]], "relaxed_in": "r²SCAN+rVV10", "starting_structure": "a measured one from the Crystallography Open Database"}, "values": {"electronic_permittivity": 2.48, "refractive_index": 1.58, "principal_refractive_indices": [1.531, 1.564, 1.632], "birefringence": 0.101, "reflectance_below_the_gap": 0.05, "electronic_polarisability_Å3_per_formula_unit": 14.5, "electronic_permittivity_tensor": [[2.59, 0.13, -0.01], [0.13, 2.42, 0.01], [-0.01, 0.01, 2.44]], "born_charges_e": [{"site": "Ca", "mean": 2.46, "tensor": [[2.45, 0.1, 0.02], [0.14, 2.43, -0.1], [0.04, -0.05, 2.51]]}, {"site": "C1", "mean": 1.6, "tensor": [[1.79, 0.56, -0.36], [0.48, 0.69, -0.74], [-0.26, -0.75, 2.34]]}, {"site": "C2", "mean": 0.22, "tensor": [[0.22, 0.31, -0.32], [0.22, 0.38, -0.04], [-0.31, -0.04, 0.07]]}, {"site": "C3", "mean": 1.67, "tensor": [[2.56, 0.74, -0.01], [0.8, 1.74, 0.66], [0, 0.68, 0.72]]}, {"site": "C4", "mean": 0.21, "tensor": [[0.62, -0.01, 0.15], [0.03, -0.01, -0.2], [0.03, -0.19, 0.03]]}, {"site": "O1", "mean": -1.43, "tensor": [[-1.06, -0.2, 0.11], [-0.11, -0.94, 0.53], [-0.22, 0.45, -2.3]]}, {"site": "O2", "mean": -1.47, "tensor": [[-1.75, -0.56, 0.23], [-0.58, -1.04, 0.09], [0.54, 0.24, -1.61]]}, {"site": "O3", "mean": -1.54, "tensor": [[-2.48, -0.17, 0.17], [-0.5, -1.28, -0.08], [0.03, -0.12, -0.85]]}, {"site": "O4", "mean": -1.28, "tensor": [[-1.31, -0.34, -0.23], [-0.33, -1.39, -0.28], [-0.11, -0.18, -1.13]]}, {"site": "O5", "mean": -1.47, "tensor": [[-1.5, -0.71, -0.23], [-0.43, -1.96, -0.6], [-0.09, -0.56, -0.95]]}, {"site": "N1", "mean": -0.83, "tensor": [[-1.02, -0.13, -0.06], [-0.06, -0.75, -0.06], [0.05, -0.08, -0.72]]}, {"site": "N2", "mean": -0.77, "tensor": [[-0.76, -0.13, 0.07], [-0.09, -0.7, 0.2], [-0.03, 0.13, -0.83]]}, {"site": "H1", "mean": 0.28, "tensor": [[0.28, 0.03, -0.01], [-0.04, 0.26, -0.01], [0.02, 0.06, 0.31]]}, {"site": "H2", "mean": 0.36, "tensor": [[0.19, 0.12, -0.1], [0.05, 0.33, -0.09], [-0.09, -0.16, 0.58]]}, {"site": "H3", "mean": 0.02, "tensor": [[0.02, -0.08, 0.1], [-0.05, 0.06, -0.02], [0.08, -0.1, -0.02]]}, {"site": "H4", "mean": 0.67, "tensor": [[0.78, 0.27, 0.51], [0.29, 0.54, 0.47], [0.32, 0.32, 0.7]]}, {"site": "H5", "mean": 0.62, "tensor": [[0.53, 0.4, 0.06], [0.24, 1.04, 0.15], [0.02, 0.14, 0.3]]}, {"site": "H6", "mean": 0.01, "tensor": [[0.01, -0.01, 0.04], [0.04, -0.1, 0.04], [0, 0.09, 0.13]]}, {"site": "H7", "mean": 0.28, "tensor": [[0.18, -0.09, -0.02], [-0.09, 0.37, -0.02], [-0.02, 0.07, 0.29]]}, {"site": "H8", "mean": 0.03, "tensor": [[0, -0.04, 0.02], [0.01, -0.02, 0.06], [0.02, 0.01, 0.11]]}, {"site": "H9", "mean": 0.03, "tensor": [[0.03, 0.03, -0.09], [0.03, 0.1, 0], [-0.01, 0.02, -0.03]]}, {"site": "H10", "mean": 0.29, "tensor": [[0.25, -0.06, -0.05], [-0.06, 0.27, 0.04], [0, 0.02, 0.36]]}]}, "ground_state": {"method": "r²SCAN+rVV10", "program": "dft", "energy_above_hull_meV_per_atom": 86, "magnetic_order": "none"}, "notes_on_the_results": {"notes": ["The remaining notes are on the crystal's structure and ground state.", "Its volume ends 7% smaller than in the measured structure from which it began. The calculation leaves out thermal and zero-point expansion."]}, "run_times": {"this_property": ["HSE06 single point (44 atoms, 8 k-points): 17 s on 16 vCPUs (Intel Xeon).", "HSE06 DFPT permittivity and Born charges with their ground state (44 atoms, 8 k-points, further k-points of its own for the field's response): 2.1 min on 16 vCPUs (Intel Xeon).", "Together these used 38 vCPU-minutes."]}}